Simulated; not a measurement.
{"formula": "Sr4N2IBr", "space_group": "R-3m", "property": "band gap under pressure", "method": {"name": "r²SCAN+rVV10, from cells of slightly less and more volume with the shape and atoms relaxed, at 0 K", "program": "dft", "known_error": "In our tests of r²SCAN on nine mostly stiff crystals without moments, the gap's dE/d ln V was on average 1.0 eV from the measured one and its dE/dP 7 meV per GPa, though a soft crystal's error per GPa can be many times that."}, "notes": ["The slopes leave out spin–orbit coupling, which can change them.", "The remaining notes are on the crystal's structure and ground state.", "The gap in r²SCAN+rVV10 is typically 20 to 30% too narrow, by our tests."], "values": {"gap_slope_with_pressure_meV_per_GPa": -36.3, "gap_slope_with_log_volume_eV": 1.83, "least_direct_gap_slope_with_log_volume_eV": 1.83, "hydrostatic_bulk_modulus_GPa": 50.4}, "structure": {"cell": {"a": 3.955, "c": 44.92}, "sites": [["Sr", "6c", 0, 0, 0.1156], ["Sr", "6c", 0, 0, 0.3901], ["N", "6c", 0, 0, 0.2471], ["I", "3a", 0, 0, 0], ["Br", "3b", 0, 0, 0.5]], "relaxed_in": "r²SCAN+rVV10", "starting_structure": "a calculated one from the Materials Project"}, "ground_state": {"method": "r²SCAN+rVV10", "program": "dft", "energy_above_hull_meV_per_atom": 2, "band_gap_eV": 2.2, "band_gap_with_spin_orbit_eV": 2.19, "magnetic_order": "none"}, "notes_on_the_results": {"notes": ["With 2% less and more volume (steps of 0.02 in ln V), and the shape and atoms relaxed, the pressure changes by +1.05 and −0.96 GPa, which is a bulk modulus of 50.4 GPa. Each 1% of volume changes a by 0.32% and c by 0.36%.", "The r²SCAN+rVV10 gap changes by −38 meV when squeezed and by +36 meV when stretched, so dE/d ln V is 1.83 eV and dE/dP is −36.3 meV per GPa.", "The gap stays direct, so the least direct gap has nearly the same slope."]}, "run_times": {"this_property": ["r²SCAN+rVV10 relaxation in a fixed cell, 5 runs (8 atoms, 200 k-points): from 6 s (3 steps) to 13 s (2 steps) on 16 vCPUs, summing to 49 s.", "r²SCAN+rVV10 single point with band energies, 3 runs (8 atoms, bands at 34 k-points): from 11 s (64 k-points) to 14 s (49 k-points) on 4 vCPUs (Intel Xeon), summing to 39 s.", "Together these used 16 vCPU-minutes."]}}